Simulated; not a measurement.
{"material": "amorphous Ti₅₃Si₄₇ oxide", "family": "optical oxide films and glasses", "design": {"base": "Ti", "second": "Si", "second_percent": 47, "third": null, "third_percent": 0, "fourth": null, "fourth_percent": 0}, "nominal_atomic_percent": {"O": 66.67, "Si": 15.67, "Ti": 17.67}, "method": "The learned potential PET-MAD-S 1.6 cooled 6 melts of about 102 atoms (starting temperature 3400 to 4000 K) at 76 to 89 K/ps, with its pressure corrected to DFT's, to 45% of their starting temperature, and then to 300 K in a few ps. r²SCAN+rVV10 then relaxed each glass's atoms and volume at 0 K. Springs kept the hot anions from pairing. So fast a quench leaves more disorder than a real glass has, and the composition may really crystallise or unmix. VASP then calculated the cells in r²SCAN+rVV10 at one k-point, without spin. A cell counts as relaxed if no force is over 0.15 eV/Å. A learned potential proposes how the ions follow a strain or a field, and directions in which it slides are pinned. That can leave one cell's modulus a fifth too high. The moduli are Voigt's averages, an upper bound. Neighbours are counted within 1.32 times the cation's usual distance to its three nearest anions, and their means are over the cations. The mean bond length averages each kind of bond's median. The formation energy is from the elements' crystals and molecules, whose runs had their own cutoff and k-meshes, with no correction. The electrons' responses are plain r²SCAN's. The spectrum is of independent electrons on a finer mesh, with the empty bands raised by HSE06's shift. Tauc's line is fitted where α is 30,000 to 200,000 per cm, and no gap is given where it ends well below the cells' lowest transitions. The index is at 633 nm, from ε∞ in a finite field, with that spectrum's dispersion.", "check_against_measurements": {"summary": "Against measurements on dense films and bulk glasses of oxides and oxynitrides, this method's mean error, and its root-mean-square error in a change, were: density 1% low and 5% (45 cases); Young's modulus 18% low and 21% (29 cases); index 1% high and 3% (34 cases); dielectric constant κ 3% low and 37% (76 cases); Tauc gap 13% low and 23% (31 cases, and 1 with no value). Over amorphous materials of all sorts, they were 1% high and 2% for 50 bond lengths, and 1% high and 13% for 53 coordination numbers. No formation energy or thermal conductivity was compared.", "properties": {"density": {"bar": "met", "least_change_taken_as_resolved": "12%"}, "Young's modulus": {"bar": "missed, with an error in a change of 21% (23% among films), against a bar of 11% and 64% for predicting no change", "least_change_taken_as_resolved": "26%"}, "refractive index": {"bar": "missed, with an error in a change of 4.1% among films, against a bar of 3.5% and 19% for predicting no change", "least_change_taken_as_resolved": "7%"}, "dielectric constant κ": {"bar": "missed, with an error in a change of 37% (45% among films), against a bar of 15% and 90% for predicting no change", "least_change_taken_as_resolved": "57%"}, "Tauc gap": {"bar": "missed, with an error in a change of 23%, against a bar of 9% and 39% for predicting no change", "least_change_taken_as_resolved": "26%"}, "mean bond length": {"bar": "missed, with an error in a change of 2.7% among films, against a bar of 2% and 22% for predicting no change", "least_change_taken_as_resolved": "4%"}, "mean coordination number": {"bar": "missed, with an error in a change of 13% (15% among films), against a bar of 10% and 69% for predicting no change", "least_change_taken_as_resolved": "17%"}}}, "density_g_per_cm3": {"mean": 2.92, "standard_error": 0.024, "cells": 6}, "youngs_modulus_gpa": {"mean": 78.736, "standard_error": 4.767, "cells": 6}, "refractive_index": {"mean": 1.868, "standard_error": 0.012, "cells": 4}, "static_dielectric_constant": {"mean": 9.746, "standard_error": 0.38, "cells": 4}, "tauc_gap_ev": {"mean": 4.494, "standard_error": 0.053, "cells": 4}, "mean_coordination": {"mean": 4.564, "standard_error": 0.046, "cells": 6}, "mean_bond_length_angstrom": {"mean": 1.772, "standard_error": 0.013, "cells": 6}, "formation_energy_ev_per_atom": {"mean": -3.109, "standard_error": 0.005, "cells": 6}, "reuss_lower_bound_on_youngs_modulus_gpa": 69.926, "neighbours": {"O": {"Si": {"number": 0.949, "median_distance_angstrom": 1.623}, "Ti": {"number": 1.333, "median_distance_angstrom": 1.878}}, "Si": {"O": {"number": 4.031, "median_distance_angstrom": 1.623}}, "Ti": {"O": {"number": 5.037, "median_distance_angstrom": 1.878}}}, "spectrum": {"note": "Near and below the gap it includes the defect states that so fast a quench leaves.", "photon_energy_ev": [3.5, 4.0, 4.5, 5.0, 5.5, 6.0, 6.5, 7.0, 7.5], "epsilon_2": [0.0, 0.0, 0.052, 0.677, 2.199, 3.508, 3.57, 3.108, 2.89]}, "notes_on_the_results": {"remarks": ["HSE06's highest filled and lowest empty levels at Γ, which may be a defect's, lie 4.40, 4.34, 4.38, 4.14 eV apart in the cells. It puts the six levels on each side of the gap 1.24 eV further apart, on average, than r²SCAN does.", "Tauc's line is fitted to the cells' mean r²SCAN spectrum of independent electrons, raised by that much, where α is 30,000 to 200,000 cm⁻¹. α first reaches 10,000 cm⁻¹ at 4.65 eV and 100,000 cm⁻¹ at 5.10 eV.", "The cells' own indices are 1.900, 1.847, 1.870, 1.852, and those cells' mean density is 2.910 g/cm³."]}, "run_times": ["melt and quench on the learned potential PET-MAD-S 1.6 (with VASP's single points, to correct its pressure), 6 runs (102 atoms): 5,909 to 7,497 s each on 4 vCPUs (AMD EPYC).", "r²SCAN+rVV10 relaxation in VASP, 6 runs (102 atoms): 333 to 2,712 s each on 16 vCPUs (AMD EPYC, Intel Xeon).", "r²SCAN response to a field in VASP, 4 runs (102 atoms): 1,296 to 2,473 s each on 16 vCPUs (AMD EPYC, Intel Xeon).", "r²SCAN response to a field in VASP (again, by damped steps, as the Born charges had missed their sum rule) (102 atoms): 3,188 s on 16 vCPUs (AMD EPYC).", "r²SCAN+rVV10 force constants in VASP, 4 runs (102 atoms): 652 to 913 s each on 16 vCPUs (AMD EPYC, Intel Xeon).", "r²SCAN+rVV10 elastic constants in VASP, 6 runs (102 atoms): 857 to 2,068 s each on 16 vCPUs (AMD EPYC, Intel Xeon).", "HSE06 levels in VASP, 4 runs (102 atoms): 180 to 314 s each on 16 vCPUs (AMD EPYC, Intel Xeon).", "r²SCAN optical spectrum in VASP, 4 runs (102 atoms): 547 to 611 s each on 16 vCPUs (AMD EPYC, Intel Xeon)."]}